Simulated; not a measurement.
{"formula": "CdP4", "space_group": "P2_1/c", "property": "relaxed structure and ground state", "method": {"name": "PBE", "program": "dft", "in_general": "The crystal is relaxed with density functional theory in a plane-wave PAW code, using PBE, a GGA functional, with spin. DFT starts from a learned potential's guess (PET-MAD or PET-OMat) where that lies near the starting structure, and from the starting structure too where the guess goes far. A few collinear magnetic orders are tried wherever a moment survives, and the relaxation keeps the starting symmetry unless such an order lowers it. All this is at 0 K, for perfectly ordered crystals, without zero-point energy, spin–orbit coupling, a Hubbard U or long-range dispersion forces."}, "structure": {"cell": {"a": 5.326, "b": 5.206, "c": 7.711, "beta": 99.27}, "sites": [["Cd", "2a", 0, 0, 0], ["P", "4e", 0.2617, 0.2129, 0.7516], ["P", "4e", 0.3991, 0.6015, 0.1005]], "relaxed_in": "PBE", "starting_structure": "a measured one from the Crystallography Open Database", "before_relaxation": {"space_group": "P2_1/c", "cell": {"a": 5.27, "b": 5.19, "c": 7.66, "beta": 99.47}, "sites": [["Cd", "2a", 0, 0, 0], ["P", "4e", 0.259, 0.205, 0.75], ["P", "4e", 0.398, 0.603, 0.097]]}}, "values": {"volume_Å3_per_atom": 21.1, "density_g_per_cm3": 3.72, "formation_energy_eV_per_atom": -0.098, "band_gap_eV": 0.47, "least_direct_gap_eV": 0.64, "magnetic_order": "none"}, "measured": ["Measured at an unlisted temperature: a = 5.270 Å, b = 5.190 Å, c = 7.660 Å and β = 99.47° (Krebs et al., Zeitschrift für anorganische und allgemeine Chemie 285, 15, 1956; COD 1537549). The relaxed volume is 2.1% larger. In the measured cell, the relaxed fractional coordinates put every atom within 0.05 Å of its measured place."], "notes_on_the_results": {"notes": ["Relaxed CdP₄: space group P2_1/c, 10 atoms in the primitive cell, 21.10 Å³ per atom, 3.72 g/cm³", "Neighbours: Cd has 6 P (2 at 2.66, 2 at 2.77 and 2 at 2.98 Å) [CdP₆ octahedron, uneven bonds, angles 86 to 94°]. P1 has 2 P at 2.20 Å (107° apart) and 2 Cd at 2.66 and 2.77 Å. P2 has 3 P (2 at 2.20 and 1 at 2.28 Å) and 1 Cd at 2.98 Å.", "Formation energy: −0.098 eV per atom, from hcp Cd (space group P6_3/mmc) and black P (space group Cmce; measured enthalpies usually start from red P or else from white P, which lies higher).", "Magnetism: no moments survive from a start with parallel spins.", "Band gap (PBE): 0.47 eV, indirect, from Γ to a point near k = (0.12, 0, −0.23). At their nearest, the two edges' k-points lie 0.22 Å⁻¹ apart. The least direct gap is 0.64 eV, at a point near k = (0.04, 0, −0.01). Here k is in the reciprocal axes of the conventional cell."]}, "run_times": {"this_calculation": ["PBE single point, 3 runs (10 atoms): from 7 s (192 k-points) to 10 s (200 k-points) on 4 vCPUs, summing to 25 s.", "PBE relaxation (10 atoms, 90 k-points, 7 steps): 44 s on 4 vCPUs (Intel Xeon).", "PBE single point with band energies (10 atoms, 108 k-points, bands at 198 k-points): 5 s on 16 vCPUs (AMD EPYC).", "PBE single point with band energies, 3 runs (10 atoms, 108 k-points): from 5 s (bands at 22 k-points) to 8 s (bands at 16 k-points) on 4 vCPUs, summing to 20 s.", "Together these used 7.3 vCPU-minutes."]}}